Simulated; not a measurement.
{"formula": "Ba3(AsO4)2", "space_group": "R-3m", "property": "point defect", "of": {"defect": "K on Ba's site", "site": ["Ba", "6c", 0, 0, 0.2061]}, "method": {"name": "r²SCAN supercell at one k-point, searched from several starting structures in PBEsol, relaxed in VASP, given its energies by single points in our DFT code, corrected for its size, and set against HSE06's band edges", "program": "VASP 6.6.1 for the supercells' structures, with our DFT code for their energies, our DFT code for the band edges and the permittivity, and pydefect 0.10.1 for the correction", "known_error": "Twenty-four acceptors' levels were 0.26 eV from measured ones on average, and mostly too deep, and localised holes were up to 0.8 eV too deep; formation energies were 0.5 eV off for Schottky and Frenkel pairs, nearly all in halides, and a like calculation of neutral oxygen vacancies was 0.8 eV off. All those tests but the oxygen vacancies' had VASP's energies for the supercells, and not our DFT code's. The cells weren't relaxed again in our DFT code, which would usually change the energies only slightly. A capture's relaxation and emission peak are more sensitive to that."}, "notes": ["Charges from +1 to −1 were calculated, in a supercell of 52 atoms whose images lie 9.7 Å apart. There, at one mean-value k-point, away from Γ, VASP relaxed eleven defect structures with PBEsol, and then, with r²SCAN, the best at each charge that the defect held. A relaxation stops, often at its first step in the second functional, once it is predicted to gain under 4 meV more in the first or 8 meV in the second, and that gain is counted. One that runs out of steps may have up to 50 meV left. The size correction (after Kumagai and Oba) uses a static permittivity of 10 to 23 by axis. Of two sites it is on the one that is lowest at a charge of −1, by 0.44 eV in PBEsol. Its other charges were started only there, and on another site its levels may differ.", "The remaining notes are on the crystal's structure and ground state.", "The gap in r²SCAN is typically 20 to 30% too narrow, by our tests."], "caution": "Some of these results are doubtful; see the notes after them.", "values": {"host_band_gap_eV": 6.28, "stable_charges": [0, -1], "further_charges_may_be_stable": true, "transition_levels": [{"charges": "0/-1", "above_valence_band_eV": 1.35, "below_conduction_band_eV": 4.93, "kind": "hole localised at the defect"}], "formation_energy_with_fermi_level_at_valence_band_top_eV": {"+1": null, "0": 1.05, "-1": 2.4}, "formation_energy_with_fermi_level_in_mid_gap_eV": -0.74, "growth_for_these_energies": {"favours_the_defect": "most", "chemical_potentials_from_elements_at_0_K_eV": {"K": -3.04, "Ba": -6.64}, "in_equilibrium_with": ["O₂ gas at 1000 K and 1 bar", "solid Ba₂As₂O₇ from the Materials Project", "solid K₅As₃O₁₀ from the Materials Project"]}, "unpaired_electrons": {"0": 1, "-1": 0}, "capture_of_a_carrier": {"charge_before": 0, "captures": "electron", "zero_phonon_line_eV": 4.93, "relaxation_energy_eV": 1.73, "mean_phonon_energy_meV": 51, "huang_rhys_factor": 33.7, "classical_barrier_to_nonradiative_capture_eV": 1.48, "emission_peak_if_radiative_eV": 3.2, "emission_width_at_300_K_eV": 0.81}}, "structure": {"cell": {"a": 5.783, "c": 21.291}, "sites": [["Ba", "3a", 0, 0, 0], ["Ba", "6c", 0, 0, 0.2061], ["As", "6c", 0, 0, 0.4071], ["O", "6c", 0, 0, 0.3279], ["O", "18h", 0.1595, 0.8405, 0.5659]], "relaxed_in": "r²SCAN", "starting_structure": "a measured one from the Crystallography Open Database"}, "ground_state": {"method": "r²SCAN", "program": "our DFT code", "energy_above_hull_meV_per_atom": 0, "magnetic_order": "none"}, "notes_on_the_results": {"notes": ["Aligned by the mean electrostatic potential, HSE06's valence-band top lies 0.82 eV below r²SCAN's, and its conduction-band bottom 0.34 eV above r²SCAN's, whose gap is 5.12 eV with the supercell's settings. Unless it is said below, a deep level stays put while those edges move, so its depth changes by that edge's shift.", "The formation energies and levels are from single points in our DFT code with r²SCAN, at the same k-point, on the structures that VASP relaxed: the perfect cell's and the defect's at charges of +1 and −1, and also as the trapped hole distorts it. The elements' energies are our DFT code's too, as the chemical potentials are. The structures, the spins, the orbitals that decide which states count and the relaxation that follows a capture are VASP's. So are r²SCAN's own gap and band edges above, and the energy by which the perfect crystal traps a carrier, which therefore compares only roughly with the energies here.", "At the level (0/−1) the hole is localised on a pair of O that were 3.34 Å apart. Its energy is taken from the orbital that it empties, in the distorted cell with that orbital filled, since r²SCAN would spread it out, and moves with the valence-band top from r²SCAN to HSE06. It isn't known whether the defect can turn positive, since no starting structure put a second hole into the first one's distortion.", "At a charge of −1, it has 10 O at 2.62 to 3.02 Å, where Ba had 10 O at 2.59 to 2.95 Å. At a charge of 0 the defect has the localised hole. It is shared by two O, which close from 3.34 to 2.44 Å and hold 59% and 29% of its orbital.", "At a charge of +1 it or the atoms near it can rearrange, but the best such structure that was found didn't come out stable: it has 10 O at 2.80 to 3.05 Å, 1 As at 3.30 Å and 1 Ba at 3.38 Å, where Ba had 10 O at 2.59 to 2.95 Å, and 3 O atoms have moved 0.8 to 1.0 Å off their sites, and two O have formed a bond of 1.55 Å.", "At a charge of 0 the defect can capture an electron from the conduction-band bottom, which frees 4.93 eV. The atoms then move, by 5.5 amu^½ Å in mass-weighted distance, and give 1.73 eV to phonons, so the emission peaks at 3.20 eV. Of that relaxation, 0.52 eV is the correction for the cell's size, mostly for the ions' polarisation beyond it. The motion and its forces are only those within the cell. By the forces that set off that motion, the phonons' mean energy is 51 meV, and so the Huang–Rhys factor is 34. That makes the band 0.70 eV wide at half its height in the cold, and 0.81 eV at 300 K. The two states' parabolas cross 1.5 eV up, which is the classical barrier to capture without light. Any error in HSE06's gap passes into these energies. Stiff modes rule the phonons' mean energy, so the Huang–Rhys factor is a lower bound. The electron is taken from its band's edge, though by this method it first traps itself in this crystal, by 0.97 eV, which would lower the zero-phonon line by as much. In our tests in GaN, this method's emission peaks were 0.15 to 0.9 eV too low.", "By this method a hole also traps itself in the perfect crystal, by 0.98 eV, so no more than the rest of its depth binds it to the defect.", "O₂ is taken as no richer than at 1000 K and 1 bar, and all else is at 0 K. With the Fermi level less than 3.88 eV below the conduction-band bottom its energy is below zero, so it would form until it had pushed the Fermi level back.", "Only the nearest neighbours are listed, so longer bonds may be left out. HSE06 often makes so wide a gap too narrow, by a few tenths of an eV or, in the widest, by over 2 eV, so levels may lie further from one edge or both than is given, and one just inside the true gap may be missed. The edges' error also passes into the formation energies of charged states, and of those with a shallow or localised carrier.", "With two or more holes, this defect may have a lower structure than the search found, since two O atoms can then bond, and not every pair was tried. So the values that this is likeliest to change aren't given, and the others are for the structures that were found."]}, "run_times": {"this_property": ["Our DFT code, r²SCAN single point, 5 runs: from 7 s (13 atoms, 4×4×4 k-mesh) to 40 s (52 atoms, 1 k-point, charged cell) on 4 vCPUs, summing to 1.9 min.", "Our DFT code, HSE06 single point with band energies (13 atoms, 25 k-points, bands at 1 k-point): 20 s on 16 vCPUs (AMD EPYC).", "Our DFT code, r²SCAN single point with band energies, 2 runs (13 atoms, 108 k-points): 11 s (bands at 4 k-points) and 25 s (bands at 14 k-points) on 4 vCPUs.", "Our DFT code, r²SCAN DFPT Γ-point phonons, permittivity and Born charges with their ground state (13 atoms, 4×4×4 k-mesh, further k-points of its own for the field's response): 24 s on 16 vCPUs (AMD EPYC).", "pydefect, finite-size charge corrections, 17 runs: 2 to 5 s each on 4 vCPUs, summing to 51 s.", "Its runs, timed or not, include those on the perfect crystal, and any on an element, but not those behind its hull of competing phases."]}}